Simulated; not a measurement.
{"formula": "LiCeCd6", "space_group": "P4/mmm", "property": "orbital make-up of the electronic states", "method": {"name": "r²SCAN, with Löwdin's projections of the states", "program": "our DFT code", "known_error": "In our tests on 61 crystals, our DFT code and VASP agreed within 0.05 eV on a centre and 1 point on a share nine times in ten, but another choice of orbitals often changes a share by 10 to 60% of itself, and typically moves a centre by 0.1 eV, or by 0.3 for an early metal's d and 0.7 for a metal's p."}, "notes": ["Our DFT code projects the states on free atoms' orbitals, made orthogonal by Löwdin's method, and our own script averages over energy, so counts and shares are approximate.", "A shell's centre is the mean energy of the middle 80% of its filled states, over all its element's atoms, and its marks are the means around their 10% and 90% points. Its count includes its share of the bonds, so a formally empty shell has one too.", "In our tests against measurement (in arXiv:1505.05245 and arXiv:2007.11150), r²SCAN put the d states of Zn and Cd 1.6 to 3.2 eV too high.", "Energies are from the Fermi level, and states are counted down to −12 eV, or −17 for Ce 5d and Cd 4d. A shell may have gaps between its marks, so its centre is a mean and needn't be a level. Weight in a distant band can pull a mark far out, and the centre too.", "Densities of states are of both spins, and are converged to about 5%, except beside narrow peaks and in dips. Those at the Fermi level are averaged over about 0.1 eV, so beside a steep edge they take in its tail.", "The d shell of Ce is wide enough to take in part of the neighbours' states, so its weight in the filled states and at the Fermi level can be too high.", "These states are calculated without spin–orbit coupling, which would split Ce 4f.", "The remaining notes are on the crystal's structure and ground state.", "r²SCAN leaves the 4f electron of trivalent Ce at the Fermi level, which can make an insulator a metal. A partly filled 4f shell has several states in r²SCAN, and a calculation can end in one that is up to 0.1 eV per atom above the lowest.", "r²SCAN can give a metal moments that are too large, or that the real one lacks, and can choose the wrong order."], "caution": "Some of these results are doubtful; see the notes after them.", "values": {"filled_shells": {"Ce 5d": {"electrons_per_atom": 3.3, "centre_eV": -1.66, "lower_mark_eV": -5.3, "upper_mark_eV": -0.3}, "Ce 4f": {"electrons_per_atom": 1.1, "centre_eV": -0.5, "lower_mark_eV": -1.0, "upper_mark_eV": -0.3}, "Cd 4d": {"electrons_per_atom": 10.0, "centre_eV": -9.11, "lower_mark_eV": -9.7, "upper_mark_eV": -8.6}}, "states_at_the_fermi_level_per_eV_per_atom": 0.37, "mean_states_per_eV_per_atom_in_ranges_from_the_fermi_level": {"−1.5 to 0 eV": 0.51, "−0.3 to 0 eV": 0.4, "0 to 0.3 eV": 0.38, "0 to 1.5 eV": 1.03}, "shares_at_the_fermi_level_percent": {"Ce 5d": 40, "Ce 4f": 11, "Cd 4d": 1, "the rest": 48}, "states_at_the_fermi_level_per_eV_per_atom_of_its_element": {"Ce 5d": 1.16, "Ce 4f": 0.31, "Cd 4d": 0.006}}, "structure": {"cell": {"a": 4.867, "c": 7.567}, "sites": [["Li", "1a", 0, 0, 0], ["Ce", "1d", 0.5, 0.5, 0.5], ["Cd", "1b", 0, 0, 0.5], ["Cd", "1c", 0.5, 0.5, 0], ["Cd", "4i", 0, 0.5, 0.2227]], "relaxed_in": "r²SCAN", "starting_structure": "a calculated one from the Open Quantum Materials Database"}, "ground_state": {"method": "r²SCAN", "program": "our DFT code", "energy_above_hull_meV_per_atom": 25, "magnetic_order": "antiferromagnetic"}, "notes_on_the_results": {"notes": ["Within 1.5 eV of the Fermi level the density of states, per eV and atom and averaged over about 0.1 eV, is highest (2.85) at +1.40 eV. Within 1.5 eV of the Fermi level it is lowest (0.36) at +0.10 eV.", "The rest of the states lies in shells that aren't named, such as most elements' outer s, or in no orbital, as between the atoms. At the Fermi level it is so large that the named shells are a poor description. Most metals' empty p shells aren't projected on, so their neighbours' counts and shares take in part of that weight."]}, "run_times": {"this_property": ["Our DFT code, r²SCAN single point with density of states (16 atoms, 245 k-points, 37×37×37 k-mesh for the density of states, spin-polarised): 31 min on 16 vCPUs (Intel Xeon)."]}}